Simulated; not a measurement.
{"formula": "Sr4Zn3In", "space_group": "I4/mmm", "property": "optical response and colour of a metal", "method": {"name": "r²SCAN", "program": "dft", "known_error": "In our tests on 21 metals, its reflectance near 633 nm missed the measured one by 4 percentage points in the median, but by 19 to 28 in copper, TiN and AuAl₂, and in an earlier test by 38 in VN."}, "notes": ["The spectrum is that of independent particles, without local fields or spin–orbit coupling. The free electrons' damping isn't calculated, but taken as 0.1 eV. The transitions between bands are smeared by 0.1 eV, and their lifetimes, which would smooth peaks and dips, are left out.", "A reflectance is a flat surface's at normal incidence, and the colour is that of its mirror reflection in daylight. They and ε are means over polarisations. The film is free-standing and has that mean ε, and the sunlight is AM1.5G. The sphere is far smaller than the wavelength, and a value for a range is a mean over photon energy. The dip is the lowest clear local minimum from 390 to 750 nm, and its place is only rough.", "The lowest plasmon is taken as the first energy at which ε₁ rises through zero with an ε₂ under 2, or under 5 if that zero is sharp. The strongest peak of energy loss can lie far higher. Over 8 eV ε₁ often grazes zero, so the plasmon can be many eV wide, and another zero could have counted. Its energy hasn't been tested against measurement."], "structure": {"cell": {"a": 5.579, "c": 15.684}, "sites": [["Sr", "8g", 0, 0.5, 0.1275], ["Zn", "2a", 0, 0, 0], ["Zn", "4e", 0, 0, 0.2514], ["In", "2b", 0, 0, 0.5]], "relaxed_in": "r²SCAN", "starting_structure": "a guess, made by putting other elements into a known structure and scaling its cell"}, "values": {"unscreened_plasma_energy_of_free_electrons_eV": 3.92, "least_unscreened_plasma_energy_over_polarisations_eV": 3.86, "polarisation_of_plasmon_and_onset": "none, as they are those of the mean ε", "lowest_plasmon_eV": 9.49, "interband_onset_eV": null, "reflectance_percent": {"450 nm": 65, "550 nm": 62, "633 nm": 61, "650 nm": 61}, "permittivity_at_633_nm": {"ε1": -7.3, "ε2": 13}, "dip_in_reflectance": {"wavelength_nm": 740, "reflectance_percent": 57}, "interband_ε2": {"0.5 eV": 76, "0.75 eV": 45, "1 eV": 21, "1.25 eV": 13, "1.5 eV": 12, "2 eV": 12, "3 eV": 4.3, "5 eV": 5.0}, "plasmonic_quality_−ε1/ε2_at_633_nm": 0.56, "colour_CIELAB": {"L*": 83, "a*": -1, "b*": -2, "C*": 2}, "sunlight_absorbed_by_an_opaque_piece_percent": 33, "daylight_through_a_10_nm_film_percent": 36, "width_of_hyperbolic_range_eV": 0.0, "absorption_of_a_small_sphere_in_water_um2_per_um3": {"400 to 700 nm": 34, "700 to 1350 nm": 7.4}, "mean_interband_ε2_from_800_to_2500_nm": 29}, "ground_state": {"method": "r²SCAN", "program": "dft", "energy_above_hull_meV_per_atom": 50, "magnetic_order": "none"}, "notes_on_the_results": {"notes": ["The free electrons' plasma energy is 3.92 eV (3.9 across c and 4.0 along c). With the transitions between bands, the lowest plasmon lies at 9.49 eV, where the mean ε₁ rises through zero and ε₂, with the free electrons' part, is 0.50.", "Up to 8 eV, the mean ε₂ of the transitions between bands has a local peak of 5.1 at 5.0 eV. It is already over 1 at 0.3 eV, the lowest energy that is looked at, so no onset is given. A clear window, in which it stays under 1 just above the plasmon, is looked for only where the plasmon lies under 5 eV.", "At 633 nm, depending on the polarisation, it reflects 60% across c and 62% along c, a contrast of 3 points by the unrounded values.", "Between 0.5 and 5 eV, a small sphere of it in water absorbs with its most prominent peak at 3.35 eV, where its cross-section for each volume is 94 μm² per μm³ and ε is −2.7 + 3.6i for the polarisation that absorbs most. The sphere's plasmon needs ε₁ near −3.5 and a small ε₂."]}, "run_times": {"this_property": ["r²SCAN single point with independent-particle optics (8 atoms, 243 k-points, 133 bands, k·p interpolation between the k-points): 85 s on 4 vCPUs (Intel Xeon)."]}}